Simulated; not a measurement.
{"formula": "SrPu2H8", "space_group": "C2/m", "property": "magnetic ground state among collinear orders", "method": {"name": "r²SCAN", "program": "dft", "known_error": "On compounds of Ce, Yb and the actinides in our tests, it told rightly whether a magnet has a net moment or is an antiferromagnet in 29 of 41, and gave moments to 30 of 43 that have no magnetic order."}, "notes": ["The moments are spins alone, and a site's is that within a sphere whose radius is about 0.4 of its atom's shortest bond.", "The values with spin–orbit coupling rest on a further run, with no atom moved and the spins started along c. All the others leave it out. A small change in an actinide's spin doesn't show that the coupling matters little.", "A partly filled 5f shell has several states in r²SCAN, and a calculation can end in one that is up to 0.1 eV per atom above the lowest, with another gap and another ranking of the magnetic orders. An order of the 5f electrons can distort a crystal far more here than it really does: in our tests it strained a cubic one by 3.5%.", "The moments on plutonium are the spins alone, without the orbital moment, which opposes the spin and is usually as large or larger. The real moments on plutonium, and their order, may be quite different, or they may vanish. With five 5f electrons plutonium's real moment is about 1 μB at most, and with six it is zero, so a larger spin here doesn't mean a larger real moment.", "The fillings of the 5f orbitals in these states weren't compared, so some of the difference between them may not be a coupling of the spins.", "r²SCAN puts the filled 5f levels of plutonium too high and the empty ones too low, so the real gap may be much wider than r²SCAN's.", "With spin–orbit coupling a gap in r²SCAN is usually too narrow, so it needn't be nearer the real one than the gap without."], "caution": "Some of these results are doubtful; see the notes after them.", "structure": {"cell": {"a": 12.599, "b": 3.784, "c": 5.584, "beta": 115.35}, "sites": [["Sr", "2a", 0, 0, 0], ["Pu", "4i", 0.3199, 0, 0.3374], ["H", "4i", 0.1566, 0, 0.4331], ["H", "4i", 0.1704, 0, 0.8993], ["H", "4i", 0.3215, 0, 0.7691], ["H", "4i", 0.4958, 0, 0.2957]], "relaxed_in": "r²SCAN", "starting_structure": "a guess, made by putting other elements into a known structure and scaling its cell"}, "values": {"magnetic_order": "antiferromagnetic", "kind_of_order_is_decided_in_this_method": true, "net_moment_μB_per_formula_unit": 0.0, "site_moments_μB": {"Pu": [4.24, -4.24]}, "with_spin_orbit": {"sizes_of_spin_moments_μB": {"Pu": 4.06}}, "without_it_on_the_same_k_points": {"sizes_of_spin_moments_μB": {"Pu": 4.24}}, "list_of_orders_from_another_structure_or_filling": [{"order": "spins opposed in 1/4 of the Pu–Pu pairs at 3.67 Å, half at 4.16 Å and half at 5.35 Å", "energy_meV_per_magnetic_atom": -12.7}, {"order": "spins opposed in none of the Pu–Pu pairs at 3.67 Å, all at 4.16 Å and none at 5.35 Å", "energy_meV_per_magnetic_atom": -3.6}, {"order": "spins opposed in half of the Pu–Pu pairs at 3.67 Å, all at 4.16 Å and none at 5.35 Å", "energy_meV_per_magnetic_atom": -0.9}, {"order": "parallel spins", "energy_meV_per_magnetic_atom": 0}, {"order": "the ground state's order (spins opposed in all of the Pu–Pu pairs at 3.67 Å, all at 4.16 Å and none at 5.35 Å)", "energy_meV_per_magnetic_atom": 12.3}]}, "ground_state": {"method": "r²SCAN", "program": "dft", "energy_above_hull_meV_per_atom": 8}, "notes_on_the_results": {"notes": ["By their coarse meshes of k-points, the list's energies can be several meV off.", "The runs in the list of orders had another structure, spin state or filling of the orbitals than the ground state, so their energies don't measure the coupling of its spins.", "The crystal's relaxation began in space group Immm with 11 atoms in the primitive cell, and didn't keep that symmetry.", "Spins are opposed in all of the Pu–Pu pairs at 3.57 Å and in none at 3.78 Å. The spins form alternating (001) layers, 1.6 to 3.4 Å apart.", "This is the lowest state found from 11 collinear starts. The list's distances and energies, per Pu, are from rougher runs with fewer k-points, on the structure to which parallel spins first relaxed. With the two compared states relaxed and with the full k-points, this state lies 32 meV per Pu below parallel spins. The order that is lowest in the list ends 22 meV per Pu above this one. The list leaves out further states, from +1.7 up. In the list, the states at −12.7, −3.6, −0.9 and 0 are metals.", "This order ends lower than in the list, after a relaxation that strains the crystal by up to 4.5% and shifts atoms by up to 0.28 Å.", "Parallel spins gain 23 meV per Pu by a distortion that changes the crystal's symmetry, to which an opposed order led, and the comparison allows for that. Much of that gain may come from another filling of the f orbitals, and not from the atoms' moves."]}}